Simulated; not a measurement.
{"formula": "YbIr2", "space_group": "Fd-3m", "property": "surface energy and work function", "of": {"face": "(1 1 1)", "terminations": ["Ir, with Yb at 0.54 Å beneath it as cut", "Yb, with 3 Ir at 1.62 Å beneath it as cut"]}, "method": {"name": "r²SCAN on a slab", "program": "dft"}, "notes": ["The cut breaks 37.0 Yb–Ir (3.11 Å), 12.3 Ir–Ir (2.65 Å) and 12.3 Yb–Yb (3.25 Å) bonds per nm², for the two new faces together.", "The slab's two sides differ, so its energy and stress are their means, and any pair of numbers is in the order of the terminations.", "The slab is bare and stoichiometric. A learned potential (PET-OMat) chose its cut and starting positions, from which r²SCAN relaxed it, with its middle held.", "The values leave out spin–orbit coupling.", "The remaining notes are on the crystal's structure and ground state.", "r²SCAN binds trivalent Yb too weakly, by about 0.6 eV for each Yb atom beyond its usual error, and divalent YbCl₂ by 0.4, in our tests against measurement. It also puts Yb's filled 4f levels too high, which narrows the gap of a compound of divalent Yb or closes it."], "caution": "Some of these results are doubtful; see the notes after them.", "structure": {"origin_choice": 2, "cell": {"a": 7.498}, "sites": [["Yb", "8a", 0.125, 0.125, 0.125], ["Ir", "16d", 0.5, 0.5, 0.5]], "relaxed_in": "r²SCAN", "starting_structure": "a measured one from the Crystallography Open Database", "slab": {"atoms": 24, "thickness_A": 17.3, "surface_cell": {"a": 5.3, "b": 5.3, "gamma": 120.0}}}, "values": {"mean_surface_energy_J_per_m2": null, "work_function_eV": null}, "ground_state": {"method": "r²SCAN", "program": "dft", "energy_above_hull_meV_per_atom": 0, "magnetic_order": "antiferromagnetic"}, "notes_on_the_results": {"notes": ["Those differ slightly, which adds to the error of any difference between the runs, and can by itself fail a check.", "The slab, or the cell that it's set against, may not have kept the crystal's state of spins and orbitals. So its figures are unreliable, and none is given as a value.", "The remaining notes are on the crystal's structure and ground state.", "DFT often gives a metal weak moments that the real one lacks, so this one's may not be real.", "Spin–orbit coupling takes the ground state's density of states at the Fermi level from 1.95 to 2.89 per eV per atom. So large a change may come from a sharp peak, and is then unreliable.", "Spin–orbit coupling takes the ground state's largest spin moment from 0.43 to 0.23 μB."], "on_the_method": {"known_error": "None applies, since it gives no value."}}, "run_times": {"this_property": ["The learned potential PET-OMat, first guess at the structure, which DFT may not use (12 atoms): 11 s on 4 vCPUs (AMD EPYC).", "The learned potential PET-OMat, screening and relaxations of candidate slabs, 3 runs (at most 96 atoms): from 57 s (1 face) to 2.5 min (7 faces) on 16 vCPUs (AMD EPYC), summing to 4.5 min.", "r²SCAN relaxation in a fixed cell, 2 runs (36 atoms, 28 k-points, spin-polarised, cell with vacuum): 7.8 min (6 steps) and 15 min (7 steps) on 16 vCPUs (AMD EPYC).", "r²SCAN single point, 5 runs (spin-polarised): from 2.9 min (12 atoms, 990 k-points) to 21 min (36 atoms, 66 k-points, cell with vacuum) on 16 vCPUs (AMD EPYC), summing to 37 min.", "r²SCAN relaxation in a fixed cell, with its SCF unconverged, 7 runs (spin-polarised, cell with vacuum): from 9.0 min (24 atoms, 49 k-points) to 5.0 h (72 atoms, 21 k-points) on 16 vCPUs (AMD EPYC), summing to 15 h.", "r²SCAN relaxation in a fixed cell, out of memory, 3 runs (spin-polarised, cell with vacuum): from 6 s (72 atoms, 21 k-points) to 9 s (48 atoms, 28 k-points) on 32 vCPUs (AMD EPYC), summing to 22 s.", "r²SCAN relaxation in a fixed cell, unfinished (72 atoms, 21 k-points, spin-polarised, cell with vacuum): 5.2 h on 16 vCPUs (AMD EPYC).", "r²SCAN relaxation in a fixed cell, unfinished (36 atoms, 28 k-points, spin-polarised, cell with vacuum): 5.0 h on 32 vCPUs (AMD EPYC).", "r²SCAN relaxation in a fixed cell (24 atoms, 49 k-points, spin-polarised, cell with vacuum, 6 steps): 70 min on 16 vCPUs (AMD EPYC).", "r²SCAN single point, with its SCF unconverged (24 atoms, 121 k-points, spin-polarised, cell with vacuum): 16 min on 16 vCPUs (AMD EPYC).", "r²SCAN single point (24 atoms, 121 k-points, spin-polarised, cell with vacuum): 38 min on 32 vCPUs (Intel Xeon).", "Together these used 551 vCPU-hours.", "These runs were for 7 cuts of its faces together."]}}